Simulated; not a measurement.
{"material": "amorphous Al₁O₀.₆N₀.₆ on monolayer MoTe₂", "family": "amorphous insulators on monolayer channels", "design": {"channel": "MoTe2", "host": "Al", "guest": "Al", "share": 0.5, "nitrogen": 0.5}, "what": "one periodic stack of amorphous Al₁O₀.₆N₀.₆ and monolayer MoTe₂, with two interfaces", "formula": "Al84Mo12H8N52O52Te24", "method": "A stack is periodic, with one perfect trigonal prismatic sheet of 12 formula units between the two faces of a film of the insulator. The film was melted and quenched alone by the learned potential PET-MAD, with every mass set to 25 u, and four hydrogens on each face, which extra anions balance (two H₂O in an oxide). Restraints kept it within 21 Å, the anions apart, and each hydrogen on an anion near its face. That potential, with D3's dispersion, laid the sheet on the film and set the stack's height. Then r²SCAN+rVV10 relaxed its atoms for up to about eight steps at Γ, and r²SCAN at one other k-point lined up the sheet and the film's middle by the potentials at their atoms. The insulator's edges are medians over 6 cells of the glass alone, which PET-MAD quenched and r²SCAN relaxed. They are from PBE0 with 1/ε∞ of exact exchange, in one snapshot of PET-MAD's zero-point and 300 K vibrations. The sheet is cut from the 2H crystal, as r²SCAN+rVV10 relaxes that. Its edges are the free sheet's in HSE06, each moved as spin–orbit coupling moves r²SCAN's. The code is our DFT code, but for the crystal, the spin–orbit shifts and the glass's ε∞, which are VASP's.", "check_against_measurements": {"summary": "This method failed its check, against 20 barriers for holes by photoemission on MoS₂ and WS₂ of one or more layers. A change of insulator was 1.31 eV off (root mean square), where 0.5 was allowed and predicting no change gives 1.28. The values were 1.0 eV off, and the worst, one each of TiO₂ and ZnO, 2.5 eV. Three changes of channel on silica were 0.95 eV off, against 0.57. Six conduction edges by internal photoemission were from 0.4 eV too low to 1.4 eV too high. These figures are from before hydrogen was tethered to the anions in the melt. The channel's gap, which the barrier for electrons subtracts, is unchecked, as are the density, the permittivity and the bonds.", "properties": {}}, "caveats": ["The barriers rest on the dipoles of the film's faces, which the potential and the assumed amount of hydrogen set, and the standard errors leave that out. The potential feels no long-range field, and nothing keeps a film unpolarised. So a stack's barriers are for the film's middle, between faces whose own can differ by 2 eV. An insulator that is grown on a sheet may meet it quite differently, and its screening of the sheet's gap isn't included.", "A stack has a gap if r²SCAN gives it over 0.3 eV at its one k-point. The others are averaged in, and the mean is unsound if they are the majority.", "By our own rule, a cell is partly crystallised if its cations' strongest Bragg peak is over half a perfect crystal's. Glassy ones have 0.15 to 0.4 of it, and some lie between.", "The hybrid's gaps of these glasses can miss those of real films by about 2 eV either way. Silica's is 9.9 eV against a measured 8.9 (Afanas'ev and Stesmans, 2000).", "The quick quench leaves defects in some films, such as molecules of water, or silicon with under four anions."], "this_stack": {"electron_barrier_ev": 1.542, "hole_barrier_ev": 1.785, "r2scan_gap_at_one_k_point_ev": 1.226}, "mean_of_all_stacks": {"electron_barrier_ev": 1.166, "hole_barrier_ev": 2.157, "percent_with_a_gap": 100.0}, "partly_crystallised": false, "strongest_bragg_peak_of_the_cations": 0.158, "closest_pair_across_without_hydrogen": {"atoms": "Te–Al", "angstrom": 2.77}, "hydrogens_on_no_anion": 0, "oxygens_with_two_or_more_hydrogens": 0, "quench_ps": 14.7, "structure_from_learned_potential": {"lattice_angstrom": [[12.271, 0.0, 0.0], [-6.135, 10.627, 0.0], [0.0, 0.0, 26.912]], "sites_fractional": [["Mo", 0.1999, 0.6537, 0.07], ["Te", 0.865, 0.3192, 0.0086], ["Te", 0.8672, 0.3224, 0.1388], ["Mo", 0.3676, 0.9897, 0.0718], ["Te", 0.0324, 0.6538, 0.0038], ["Te", 0.0349, 0.6539, 0.1369], ["Mo", 0.2014, 0.1554, 0.0729], ["Te", 0.867, 0.8234, 0.0048], ["Te", 0.8686, 0.8237, 0.1342], ["Mo", 0.3665, 0.4888, 0.0714], ["Te", 0.0377, 0.1557, 0.0054], ["Te", 0.0347, 0.1576, 0.1388], ["Mo", 0.5343, 0.822, 0.0713], ["Te", 0.2, 0.4863, 0.0036], ["Te", 0.2002, 0.4893, 0.1381], ["Mo", 0.5341, 0.3224, 0.0729], ["Te", 0.2023, 0.9908, 0.0049], ["Te", 0.2007, 0.9877, 0.1391], ["Mo", 0.6975, 0.6537, 0.071], ["Te", 0.3675, 0.3209, 0.0057], ["Te", 0.3673, 0.3238, 0.1395], ["Mo", 0.8686, 0.9933, 0.0716], ["Te", 0.5324, 0.6546, 0.0036], ["Te", 0.5322, 0.6552, 0.1379], ["Mo", 0.6967, 0.1522, 0.0736], ["Te", 0.368, 0.8232, 0.0044], ["Te", 0.3658, 0.8199, 0.1372], ["Mo", 0.865, 0.4897, 0.0717], ["Te", 0.5337, 0.1562, 0.0054], ["Te", 0.532, 0.1551, 0.1399], ["Mo", 0.037, 0.8224, 0.0706], ["Te", 0.698, 0.4874, 0.0048], ["Te", 0.7008, 0.4904, 0.1391], ["Mo", 0.036, 0.3217, 0.0718], ["Te", 0.7009, 0.9893, 0.0055], ["Te", 0.7001, 0.9869, 0.1396], ["Al", 0.8009, 0.454, 0.4899], ["Al", 0.0267, 0.7538, 0.4678], ["Al", 0.0711, 0.6073, 0.5464], ["O", 0.6696, 0.1406, 0.3774], ["O", 0.9278, 0.3519, 0.3793], ["Al", 0.7127, 0.8772, 0.3018], ["N", 0.8, 0.8557, 0.5719], ["Al", 0.7146, 0.391, 0.3042], ["O", 0.503, 0.2827, 0.6341], ["N", 0.387, 0.4755, 0.3108], ["Al", 0.5962, 0.2697, 0.6868], ["O", 0.1204, 0.9528, 0.3226], ["Al", 0.1826, 0.8762, 0.7365], ["Al", 0.1649, 0.234, 0.7772], ["Al", 0.2462, 0.1794, 0.5327], ["N", 0.1597, 0.8496, 0.4197], ["Al", 0.3072, 0.8116, 0.6433], ["O", 0.0281, 0.8889, 0.6233], ["O", 0.5686, 0.41, 0.7877], ["Al", 0.7704, 0.2968, 0.3998], ["Al", 0.732, 0.6198, 0.46], ["O", 0.8885, 0.1747, 0.8064], ["Al", 0.1686, 0.428, 0.5184], ["Al", 0.1807, 0.454, 0.8077], ["Al", 0.5752, 0.0358, 0.615], ["Al", 0.0339, 0.565, 0.7811], ["O", 0.2844, 0.8598, 0.584], ["N", 0.7291, 0.4251, 0.7072], ["O", 0.1401, 0.3891, 0.6476], ["Al", 0.4595, 0.243, 0.7941], ["N", 0.1612, 0.2833, 0.5501], ["O", 0.8928, 0.4862, 0.2939], ["N", 0.3782, 0.2139, 0.292], ["O", 0.1704, 0.7967, 0.6763], ["Al", 0.2164, 0.3833, 0.3267], ["Al", 0.94, 0.0993, 0.6988], ["Al", 0.5994, 0.4501, 0.5393], ["Al", 0.7245, 0.8779, 0.6274], ["O", 0.2389, 0.1128, 0.3876], ["N", 0.3302, 0.5207, 0.4944], ["O", 0.5841, 0.7392, 0.6429], ["N", 0.6998, 0.3958, 0.5626], ["N", 0.7345, 0.7729, 0.4634], ["Al", 0.2575, 0.5349, 0.6167], ["Al", 0.8993, 0.911, 0.4705], ["N", 0.005, 0.8687, 0.5037], ["O", 0.0324, 0.8688, 0.7597], ["O", 0.9867, 0.9392, 0.4138], ["O", 0.9341, 0.1997, 0.9118], ["O", 0.7707, 0.3047, 0.4655], ["Al", 0.9807, 0.6703, 0.2931], ["N", 0.1282, 0.464, 0.3135], ["O", 0.7917, 0.3337, 0.8915], ["Al", 0.8587, 0.4891, 0.5855], ["Al", 0.4032, 0.4707, 0.5424], ["O", 0.9181, 0.6485, 0.6872], ["N", 0.3676, 0.7269, 0.3204], ["N", 0.4208, 0.3212, 0.5377], ["N", 0.6363, 0.2264, 0.2858], ["N", 0.639, 0.4414, 0.4738], ["N", 0.875, 0.5417, 0.8014], ["Al", 0.9574, 0.946, 0.7894], ["Al", 0.5602, 0.5963, 0.6166], ["N", 0.9282, 0.459, 0.5303], ["O", 0.0428, 0.1235, 0.6474], ["Al", 0.4557, 0.8936, 0.3056], ["O", 0.4693, 0.6418, 0.4205], ["Al", 0.2233, 0.1247, 0.3222], ["Al", 0.9398, 0.8234, 0.5664], ["O", 0.7181, 0.6419, 0.7481], ["O", 0.2777, 0.0502, 0.5082], ["N", 0.1161, 0.7305, 0.7897], ["Al", 0.6309, 0.7123, 0.4051], ["N", 0.4438, 0.5538, 0.724], ["O", 0.1258, 0.7, 0.4942], ["Al", 0.9714, 0.1079, 0.2901], ["N", 0.0034, 0.0344, 0.8527], ["Al", 0.9643, 0.8864, 0.352], ["N", 0.9069, 0.2152, 0.5827], ["O", 0.8767, 0.782, 0.829], ["Al", 0.3307, 0.1676, 0.7167], ["O", 0.1715, 0.5403, 0.5635], ["N", 0.5808, 0.5869, 0.5474], ["Al", 0.59, 0.4223, 0.4051], ["Al", 0.7093, 0.6525, 0.3158], ["Al", 0.3722, 0.2999, 0.6172], ["Al", 0.7977, 0.2023, 0.916], ["O", 0.1606, 0.5907, 0.4039], ["O", 0.0295, 0.0927, 0.7513], ["N", 0.751, 0.7718, 0.2581], ["O", 0.1322, 0.206, 0.3121], ["Al", 0.9636, 0.7228, 0.7986], ["Al", 0.6338, 0.206, 0.8548], ["Al", 0.3059, 0.4184, 0.6979], ["O", 0.8999, 0.4216, 0.6359], ["Al", 0.8701, 0.4018, 0.8362], ["Al", 0.0823, 0.4139, 0.4108], ["Al", 0.4586, 0.385, 0.2931], ["O", 0.0319, 0.4492, 0.8216], ["Al", 0.3648, 0.4775, 0.4309], ["N", 0.1532, 0.3016, 0.8391], ["Al", 0.7946, 0.192, 0.7628], ["N", 0.6216, 0.7353, 0.3388], ["O", 0.8784, 0.9637, 0.3274], ["Al", 0.2112, 0.8871, 0.3536], ["N", 0.176, 0.3726, 0.7449], ["Al", 0.8947, 0.4918, 0.6914], ["N", 0.8835, 0.7074, 0.3366], ["O", 0.4942, 0.2043, 0.8503], ["Al", 0.0317, 0.7505, 0.6428], ["O", 0.7942, 0.9543, 0.6861], ["O", 0.4167, 0.9779, 0.2538], ["Al", 0.8335, 0.2499, 0.6384], ["N", 0.6733, 0.5899, 0.3929], ["O", 0.6787, 0.5787, 0.64], ["O", 0.7446, 0.1286, 0.5118], ["Al", 0.2026, 0.6271, 0.3353], ["O", 0.6312, 0.4816, 0.2919], ["N", 0.4206, 0.355, 0.4246], ["N", 0.3957, 0.9918, 0.3453], ["O", 0.1335, 0.727, 0.3225], ["O", 0.9789, 0.0215, 0.2396], ["Al", 0.9841, 0.1818, 0.8544], ["N", 0.3416, 0.9066, 0.7586], ["N", 0.9916, 0.764, 0.2385], ["N", 0.48, 0.1852, 0.7333], ["Al", 0.1548, 0.9997, 0.4478], ["O", 0.2979, 0.2115, 0.7779], ["Al", 0.7187, 0.42, 0.7749], ["N", 0.5195, 0.8106, 0.7389], ["N", 0.7221, 0.4059, 0.3739], ["O", 0.3119, 0.2811, 0.6809], ["O", 0.6819, 0.9836, 0.5994], ["Al", 0.4901, 0.9542, 0.7292], ["N", 0.3814, 0.4718, 0.6137], ["Al", 0.5939, 0.2485, 0.5923], ["N", 0.6459, 0.093, 0.8939], ["N", 0.8784, 0.6105, 0.4513], ["Al", 0.0514, 0.1942, 0.4935], ["O", 0.9059, 0.0489, 0.4998], ["Al", 0.8902, 0.2963, 0.5151], ["N", 0.5197, 0.0939, 0.5575], ["O", 0.6611, 0.0483, 0.7439], ["O", 0.208, 0.0243, 0.696], ["Al", 0.4267, 0.7014, 0.4784], ["O", 0.4624, 0.9429, 0.661], ["N", 0.2121, 0.3729, 0.3975], ["N", 0.8841, 0.2085, 0.2889], ["Al", 0.2473, 0.2445, 0.4162], ["Al", 0.133, 0.0436, 0.6432], ["Al", 0.7504, 0.5849, 0.6937], ["O", 0.5456, 0.7904, 0.5191], ["N", 0.7352, 0.284, 0.7969], ["O", 0.3694, 0.7945, 0.4567], ["Al", 0.9161, 0.8593, 0.2356], ["O", 0.2476, 0.1401, 0.5984], ["N", 0.5133, 0.1626, 0.4514], ["Al", 0.4515, 0.6431, 0.3253], ["Al", 0.4677, 0.2774, 0.4745], ["N", 0.5655, 0.6487, 0.8178], ["N", 0.0335, 0.3335, 0.4755], ["O", 0.7906, 0.8973, 0.7807], ["Al", 0.9615, 0.3825, 0.3126], ["N", 0.9723, 0.6644, 0.5846], ["Al", 0.7033, 0.1286, 0.308], ["N", 0.6642, 0.1965, 0.6422], ["Al", 0.5069, 0.0838, 0.3944], ["O", 0.023, 0.4951, 0.7221], ["Al", 0.5537, 0.54, 0.7683], ["Al", 0.4593, 0.6959, 0.6873], ["Al", 0.6182, 0.1512, 0.4974], ["N", 0.6277, 0.9621, 0.2958], ["N", 0.1638, 0.1521, 0.4709], ["Al", 0.2753, 0.7608, 0.792], ["N", 0.3197, 0.6714, 0.654], ["Al", 0.7285, 0.7394, 0.8037], ["Al", 0.6892, 0.9181, 0.7402], ["Al", 0.3497, 0.9889, 0.5462], ["Al", 0.4515, 0.6713, 0.7839], ["Al", 0.8261, 0.5827, 0.3851], ["Al", 0.2174, 0.7362, 0.4396], ["N", 0.2913, 0.6245, 0.8039], ["Al", 0.463, 0.1252, 0.2897], ["Al", 0.8046, 0.0521, 0.551], ["Al", 0.0558, 0.3732, 0.7056], ["Al", 0.6641, 0.757, 0.5279], ["Al", 0.063, 0.2495, 0.6051], ["N", 0.8995, 0.2283, 0.7005], ["H", 0.0794, 0.8065, 0.2235], ["H", 0.6875, 0.7278, 0.2302], ["H", 0.8706, 0.2125, 0.2513], ["H", 0.4544, 0.9844, 0.2217], ["H", 0.0905, 0.0562, 0.8651], ["H", 0.2113, 0.3048, 0.8667], ["H", 0.5943, 0.9986, 0.8945], ["H", 0.9449, 0.9674, 0.8773]]}, "structure_after_r2scan": {"lattice_angstrom": [[12.271, 0.0, 0.0], [-6.135, 10.627, 0.0], [0.0, 0.0, 26.912]], "sites_fractional": [["Mo", 0.1988, 0.6366, 0.0709], ["Te", 0.8766, 0.3167, 0.0147], ["Te", 0.882, 0.3208, 0.1337], ["Mo", 0.3804, 0.0028, 0.0738], ["Te", 0.0466, 0.6537, 0.0022], ["Te", 0.0495, 0.6513, 0.1416], ["Mo", 0.1997, 0.1389, 0.0745], ["Te", 0.8815, 0.8217, 0.0119], ["Te", 0.8827, 0.8241, 0.1304], ["Mo", 0.3802, 0.5032, 0.0725], ["Te", 0.052, 0.1533, 0.0028], ["Te", 0.0504, 0.1605, 0.1428], ["Mo", 0.5639, 0.8207, 0.0733], ["Te", 0.2157, 0.487, 0.001], ["Te", 0.2129, 0.487, 0.1418], ["Mo", 0.5639, 0.3221, 0.0744], ["Te", 0.2151, 0.9886, 0.0039], ["Te", 0.2141, 0.9866, 0.1437], ["Mo", 0.6976, 0.6374, 0.0734], ["Te", 0.3814, 0.3201, 0.0128], ["Te", 0.3815, 0.3232, 0.1352], ["Mo", 0.8836, 0.0078, 0.073], ["Te", 0.5483, 0.6545, 0.0032], ["Te", 0.5449, 0.6527, 0.1425], ["Mo", 0.6952, 0.1355, 0.0741], ["Te", 0.3823, 0.8222, 0.0116], ["Te", 0.3798, 0.8182, 0.1332], ["Mo", 0.8795, 0.5037, 0.0726], ["Te", 0.5452, 0.1547, 0.0043], ["Te", 0.5469, 0.1545, 0.1436], ["Mo", 0.0649, 0.82, 0.0729], ["Te", 0.7116, 0.4867, 0.0031], ["Te", 0.7166, 0.4891, 0.144], ["Mo", 0.0656, 0.3213, 0.0711], ["Te", 0.7148, 0.9867, 0.004], ["Te", 0.7154, 0.9872, 0.1438], ["Al", 0.7955, 0.4528, 0.4903], ["Al", 0.0229, 0.7524, 0.4677], ["Al", 0.0685, 0.6066, 0.5461], ["O", 0.6664, 0.1383, 0.3774], ["O", 0.9233, 0.3503, 0.3788], ["Al", 0.7076, 0.8736, 0.3003], ["N", 0.7971, 0.8542, 0.5717], ["Al", 0.7096, 0.3885, 0.3041], ["O", 0.5015, 0.2856, 0.6336], ["N", 0.3812, 0.4719, 0.3083], ["Al", 0.594, 0.2718, 0.6867], ["O", 0.1156, 0.9503, 0.3221], ["Al", 0.182, 0.8783, 0.7364], ["Al", 0.1631, 0.2355, 0.7778], ["Al", 0.2426, 0.1793, 0.5324], ["N", 0.1554, 0.8485, 0.4195], ["Al", 0.3063, 0.8128, 0.6433], ["O", 0.0268, 0.8906, 0.6227], ["O", 0.5687, 0.413, 0.7887], ["Al", 0.7661, 0.2953, 0.3996], ["Al", 0.7266, 0.6182, 0.4592], ["O", 0.8894, 0.1768, 0.8067], ["Al", 0.1641, 0.4262, 0.5182], ["Al", 0.1802, 0.4569, 0.8086], ["Al", 0.5728, 0.0371, 0.6147], ["Al", 0.0344, 0.568, 0.7812], ["O", 0.2847, 0.8618, 0.5839], ["N", 0.7276, 0.4266, 0.7074], ["O", 0.137, 0.3891, 0.6475], ["Al", 0.4593, 0.245, 0.7947], ["N", 0.1562, 0.2811, 0.5494], ["O", 0.8873, 0.4838, 0.2937], ["N", 0.3728, 0.2107, 0.2908], ["O", 0.1694, 0.7987, 0.6757], ["Al", 0.211, 0.3803, 0.3255], ["Al", 0.9383, 0.0998, 0.6989], ["Al", 0.5946, 0.4478, 0.5385], ["Al", 0.7219, 0.8781, 0.627], ["O", 0.2344, 0.1116, 0.3866], ["N", 0.3257, 0.5189, 0.4937], ["O", 0.5813, 0.7392, 0.6421], ["N", 0.6982, 0.3962, 0.561], ["N", 0.7303, 0.772, 0.4626], ["Al", 0.2557, 0.5346, 0.6165], ["Al", 0.8951, 0.91, 0.4699], ["N", 0.0024, 0.8692, 0.503], ["O", 0.0312, 0.8715, 0.7591], ["O", 0.9818, 0.9377, 0.4131], ["O", 0.9399, 0.2091, 0.913], ["O", 0.7667, 0.3043, 0.4654], ["Al", 0.9755, 0.6678, 0.2925], ["N", 0.1232, 0.4616, 0.3133], ["O", 0.7949, 0.3432, 0.8928], ["Al", 0.8566, 0.4895, 0.5852], ["Al", 0.4013, 0.4717, 0.5414], ["O", 0.9166, 0.6497, 0.6865], ["N", 0.3622, 0.7234, 0.3185], ["N", 0.4168, 0.3214, 0.537], ["N", 0.6309, 0.2234, 0.2864], ["N", 0.6342, 0.4401, 0.4732], ["N", 0.8753, 0.545, 0.8012], ["Al", 0.9568, 0.9482, 0.7896], ["Al", 0.5578, 0.5963, 0.6158], ["N", 0.9256, 0.4591, 0.5299], ["O", 0.0404, 0.124, 0.6473], ["Al", 0.4508, 0.8906, 0.3048], ["O", 0.4665, 0.6399, 0.4211], ["Al", 0.2179, 0.1216, 0.3212], ["Al", 0.938, 0.8243, 0.5658], ["O", 0.7174, 0.6446, 0.7479], ["O", 0.2742, 0.0506, 0.5085], ["N", 0.1155, 0.7338, 0.7883], ["Al", 0.6263, 0.7108, 0.4039], ["N", 0.4422, 0.5563, 0.7247], ["O", 0.1229, 0.6991, 0.4938], ["Al", 0.9655, 0.1044, 0.2888], ["N", 0.0024, 0.0361, 0.8532], ["Al", 0.9595, 0.8844, 0.3513], ["N", 0.904, 0.2161, 0.5825], ["O", 0.8763, 0.7842, 0.8286], ["Al", 0.3294, 0.1702, 0.7171], ["O", 0.1682, 0.5389, 0.5634], ["N", 0.5793, 0.5865, 0.5468], ["Al", 0.5857, 0.4214, 0.4047], ["Al", 0.7044, 0.6491, 0.3153], ["Al", 0.3697, 0.302, 0.617], ["Al", 0.8065, 0.2167, 0.9192], ["O", 0.1567, 0.5896, 0.4033], ["O", 0.0287, 0.0949, 0.7512], ["N", 0.7461, 0.7671, 0.257], ["O", 0.1265, 0.2026, 0.3109], ["Al", 0.9629, 0.7255, 0.7977], ["Al", 0.6377, 0.2114, 0.8565], ["Al", 0.3045, 0.4198, 0.6997], ["O", 0.8974, 0.4224, 0.6358], ["Al", 0.8713, 0.4079, 0.8369], ["Al", 0.0788, 0.4127, 0.4099], ["Al", 0.4532, 0.3812, 0.2919], ["O", 0.0323, 0.4536, 0.8225], ["Al", 0.3602, 0.4755, 0.4301], ["N", 0.1536, 0.3045, 0.8396], ["Al", 0.7941, 0.1939, 0.764], ["N", 0.6157, 0.7314, 0.3374], ["O", 0.8731, 0.9604, 0.3262], ["Al", 0.2064, 0.8853, 0.3532], ["N", 0.1746, 0.3751, 0.7457], ["Al", 0.8933, 0.4931, 0.6914], ["N", 0.8786, 0.7054, 0.3362], ["O", 0.4966, 0.2062, 0.8505], ["Al", 0.0306, 0.7521, 0.6422], ["O", 0.7924, 0.9551, 0.6856], ["O", 0.4113, 0.9745, 0.2533], ["Al", 0.8312, 0.2508, 0.6385], ["N", 0.6698, 0.5891, 0.3922], ["O", 0.6747, 0.5783, 0.6406], ["O", 0.7415, 0.1289, 0.5113], ["Al", 0.1976, 0.6251, 0.3345], ["O", 0.6253, 0.478, 0.2916], ["N", 0.4163, 0.3539, 0.4237], ["N", 0.3912, 0.9893, 0.3448], ["O", 0.1282, 0.725, 0.3224], ["O", 0.9686, 0.0169, 0.2376], ["Al", 0.9836, 0.1848, 0.8553], ["N", 0.342, 0.9104, 0.7586], ["N", 0.9881, 0.7623, 0.2378], ["N", 0.4791, 0.1898, 0.7335], ["Al", 0.149, 0.9976, 0.4478], ["O", 0.2966, 0.2137, 0.7784], ["Al", 0.7184, 0.422, 0.7753], ["N", 0.5187, 0.8121, 0.7385], ["N", 0.7174, 0.4043, 0.3737], ["O", 0.3103, 0.2839, 0.6809], ["O", 0.6797, 0.9844, 0.5991], ["Al", 0.4893, 0.9544, 0.7294], ["N", 0.3792, 0.4727, 0.6124], ["Al", 0.5919, 0.2502, 0.592], ["N", 0.6548, 0.1029, 0.897], ["N", 0.8736, 0.6094, 0.4515], ["Al", 0.048, 0.1934, 0.4928], ["O", 0.9025, 0.0484, 0.4995], ["Al", 0.8871, 0.2966, 0.5143], ["N", 0.5181, 0.0958, 0.5572], ["O", 0.6604, 0.05, 0.7447], ["O", 0.2073, 0.0269, 0.6959], ["Al", 0.4227, 0.6995, 0.478], ["O", 0.4619, 0.9435, 0.6611], ["N", 0.2079, 0.3713, 0.3964], ["N", 0.8793, 0.206, 0.2883], ["Al", 0.2428, 0.2425, 0.4154], ["Al", 0.1315, 0.045, 0.6432], ["Al", 0.7491, 0.5866, 0.6938], ["O", 0.5396, 0.7862, 0.5199], ["N", 0.7372, 0.2879, 0.7981], ["O", 0.3669, 0.7932, 0.4553], ["Al", 0.9094, 0.8548, 0.2325], ["O", 0.2453, 0.1417, 0.5985], ["N", 0.5086, 0.1606, 0.4509], ["Al", 0.4465, 0.64, 0.322], ["Al", 0.4618, 0.2751, 0.4738], ["N", 0.5649, 0.6512, 0.8172], ["N", 0.0301, 0.3325, 0.4746], ["O", 0.7898, 0.8994, 0.7805], ["Al", 0.9563, 0.3802, 0.3119], ["N", 0.9706, 0.6654, 0.5838], ["Al", 0.6989, 0.1255, 0.3076], ["N", 0.6618, 0.1981, 0.6421], ["Al", 0.5026, 0.0819, 0.3938], ["O", 0.0211, 0.4961, 0.7224], ["Al", 0.553, 0.5419, 0.7685], ["Al", 0.4579, 0.6976, 0.687], ["Al", 0.6159, 0.1527, 0.4969], ["N", 0.6226, 0.9589, 0.2951], ["N", 0.1607, 0.1515, 0.4704], ["Al", 0.2747, 0.7645, 0.7918], ["N", 0.3174, 0.6714, 0.6539], ["Al", 0.7281, 0.742, 0.8038], ["Al", 0.6882, 0.9196, 0.74], ["Al", 0.3476, 0.9908, 0.5461], ["Al", 0.4503, 0.673, 0.7835], ["Al", 0.8218, 0.5813, 0.3849], ["Al", 0.2142, 0.7357, 0.4391], ["N", 0.2909, 0.6279, 0.8041], ["Al", 0.4576, 0.1221, 0.289], ["Al", 0.8024, 0.0544, 0.5507], ["Al", 0.0545, 0.3748, 0.7059], ["Al", 0.6611, 0.7568, 0.5273], ["Al", 0.06, 0.2497, 0.6049], ["N", 0.8979, 0.2294, 0.7007], ["H", 0.0786, 0.8083, 0.2254], ["H", 0.6811, 0.7224, 0.2297], ["H", 0.866, 0.2109, 0.2508], ["H", 0.4461, 0.9779, 0.2208], ["H", 0.0901, 0.0589, 0.8652], ["H", 0.2108, 0.3073, 0.8676], ["H", 0.6053, 0.0082, 0.8984], ["H", 0.9443, 0.968, 0.8775]]}, "definitions": "The barrier for holes is the channel's valence edge less the insulator's, and that for electrons is the insulator's conduction edge less the channel's. By our own rule, the glass's valence edge passes over one filled level for every 20 anions, which in oxides usually puts it 0.2 to 0.7 eV under the highest, and with nitrogen can put it further. Its conduction edge passes over up to as many empty levels that are spread over fewer than ten atoms.", "run_times": ["r²SCAN and HSE06 on the channel in our DFT code, 2 runs (3 to 12 atoms): 17 to 235 s each on 16 vCPUs (AMD EPYC, Intel Xeon).", "melt, quench and vibrations of the glass with PET-MAD, 6 runs (132 atoms): 2,852 to 2,933 s each on 4 vCPUs (AMD EPYC).", "r²SCAN relaxation of the glass in our DFT code, 6 runs (132 atoms): 133 to 817 s each on 16 vCPUs (AMD EPYC, Intel Xeon).", "levels of the glass in our DFT code, once with HSE06 and twice with dielectric-dependent PBE0, 6 runs (132 atoms): 118 to 254 s each on 16 vCPUs (AMD EPYC, Intel Xeon).", "melt and quench of the film with PET-MAD, 16 runs (196 atoms): 1,277 to 6,641 s each on 4 vCPUs (AMD EPYC, Intel Xeon).", "relaxation of the sheet on the film with PET-MAD and D3, 16 runs (232 atoms): 444 to 1,303 s each on 4 vCPUs (AMD EPYC).", "r²SCAN+rVV10 relaxation of the stack in our DFT code, 16 runs (232 atoms): 84 to 193 s each on 16 vCPUs (AMD EPYC, Intel Xeon)."]}